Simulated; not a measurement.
{"formula": "Co(H2SeO3)2Cl2·2H2O", "space_group": "P2_1/c", "property": "effective masses", "method": {"name": "r²SCAN+U+rVV10 without spin–orbit coupling or phonons, as the bare bands' conductivity masses, averaged over each edge's carriers at 300 K", "program": "The DFT code and BoltzTraP2 26.3.1"}, "notes": ["A carrier's mass is the harmonic mean over directions.", "The distance to the next band is the least at one k-point, among the states within 0.1 eV of the edge.", "The moments are held in their order, which a real crystal may have lost at 300 K. Another order, even of nearly the same energy, can halve or double a heavy mass.", "Values are capped at 50 mₑ. A heavier mass is only rough, and the interpolation's noise can make it far too light.", "These masses can depend strongly on the U, and with the same U two codes differed by a quarter in one of our tests. Real carriers in such a crystal may hop as small polarons, which are left out.", "The remaining notes are on the crystal's structure and ground state.", "In our tests on oxides, the gap in r²SCAN with a U missed measured ones by 0.5 eV on average, and was about as often too wide as too narrow.", "r²SCAN+U+rVV10 can choose the wrong magnetic order, or give one to a crystal that really has none."], "caution": "Some of these results are doubtful; see the notes after them.", "values": {"electron_mass_mₑ": 18, "electron_masses_by_direction_mₑ": {"along b": 9.4, "at 12° from a": 21, "at 12° from the normal to the ab plane": "over 50"}, "electron_density_of_states_mass_mₑ": 8.2, "effective_density_of_conduction_states_at_300_K_per_cm3": 5.9e+20, "distance_to_the_next_conduction_band_of_its_spin_eV": 0.0, "hole_mass_mₑ": 22, "hole_masses_by_direction_mₑ": {"at 5° from [101]": 11, "at 7° from [10−1]": 23, "along b": "over 50"}, "hole_density_of_states_mass_mₑ": 17, "effective_density_of_valence_states_at_300_K_per_cm3": 1.7e+21, "distance_to_the_next_valence_band_of_its_spin_eV": 0.0}, "structure": {"cell": {"a": 5.088, "b": 14.396, "c": 6.338, "beta": 93.11}, "sites": [["Co", "2a", 0, 0, 0], ["H", "4e", 0.0888, 0.1915, 0.1973], ["H", "4e", 0.2406, 0.5631, 0.1602], ["H", "4e", 0.2797, 0.7375, 0.6815], ["H", "4e", 0.4272, 0.5856, 0.3593], ["Se", "4e", 0.3039, 0.1722, 0.7755], ["Cl", "4e", 0.2338, 0.5554, 0.8184], ["O", "4e", 0.0574, 0.2407, 0.3017], ["O", "4e", 0.2465, 0.1177, 0.0017], ["O", "4e", 0.2442, 0.5741, 0.3124], ["O", "4e", 0.4536, 0.749, 0.6242]], "relaxed_in": "r²SCAN+U+rVV10 (U = 2.3 eV on Co)", "starting_structure": "a calculated one from the Materials Project"}, "ground_state": {"method": "r²SCAN+U+rVV10", "program": "dft", "energy_above_hull_meV_per_atom": 0, "magnetic_order": "antiferromagnetic"}, "notes_on_the_results": {"notes": ["Electrons: 9.42 mₑ along b, 21.4 at 12° from a and 67 at 12° from the normal to the ab plane, with a harmonic mean of 17.9. Their density-of-states mass, with all bands and valleys, is 8.20 mₑ. At the edge's own wavevector, the next band of its spin lies 0.10 eV higher. Among the states within 0.1 eV of the edge, that vertical distance falls to zero.", "Holes: 11.0 mₑ at 5° from [101], 22.6 at 7° from [10−1] and 300 along b, with a harmonic mean of 21.6. Their density-of-states mass, with all bands and valleys, is 16.7 mₑ. Two bands of one spin meet at the edge, to within 5 meV.", "HSE06 puts a band edge in another valley, so the masses may differ from these.", "The magnetic cell is twice as large as the crystal's primitive cell. That folds the bands, so the next band can be the same one, brought from another wavevector."], "on_the_method": {"known_error": "We have no test on magnets or on crystals of molecules or on bands as narrow as its electrons' and holes', whose masses depend strongly on the functional and the U, and whose real carriers often hop as small polarons."}}, "run_times": {"this_property": ["r²SCAN+U+rVV10 single point with band energies, 8 runs (84 atoms, 48 k-points, spin-polarised): from 3.2 min (bands at 1 k-point) to 17 min (bands at 160 k-points) on 16 vCPUs, summing to 57 min.", "BoltzTraP2, band interpolation and Boltzmann transport (84 atoms, 16 bands, 141 irreducible k-points): 4 s on 4 vCPUs (Intel Xeon).", "Together these used 15 vCPU-hours."]}}